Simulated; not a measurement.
{"formula": "NaZn(OH)3", "space_group": "P4_2bc", "property": "band gap", "method": {"name": "HSE06, without phonons or spin–orbit coupling, but for the values that name the coupling", "program": "dft", "known_error": "In our tests on crystals other than halides to which it gave 4 to 6 eV, HSE06 missed 14 measured band gaps by 0.4 eV on average, nearly always too narrow, and 28 edges of absorption by as much, either way."}, "structure": {"cell": {"a": 10.769, "c": 5.237}, "sites": [["Na", "8c", 0.0921, 0.1196, 0], ["Zn", "8c", 0.0556, 0.3076, 0.4681], ["O", "8c", 0.0662, 0.3305, 0.0893], ["O", "8c", 0.0991, 0.1327, 0.5275], ["O", "8c", 0.1223, 0.6858, 0.5326], ["H", "8c", 0.0172, 0.642, 0.0399], ["H", "8c", 0.1364, 0.811, 0.0243], ["H", "8c", 0.1412, 0.6785, 0.7139]], "relaxed_in": "r²SCAN", "starting_structure": "a calculated one from the Materials Project"}, "values": {"band_gap_eV": 5.22, "gap_type": "indirect", "valence_top_at": "Z", "conduction_bottom_at": "Γ", "least_direct_gap_eV": 5.27, "least_direct_gap_at": "Γ", "band_gap_with_spin_orbit_eV": 5.21}, "ground_state": {"method": "r²SCAN", "program": "dft", "energy_above_hull_meV_per_atom": 0, "band_gap_eV": 3.88, "magnetic_order": "none"}, "notes_on_the_results": {"notes": ["The gap with spin–orbit coupling is HSE06's, less the 0.01 eV that the coupling takes from the gap in r²SCAN on this structure."]}, "run_times": {"this_property": ["HSE06 single point with band energies (64 atoms, 8 k-points, bands at 3 k-points): 57 s on 16 vCPUs (AMD EPYC).", "r²SCAN+SOC single point with band energies (64 atoms, 24 k-points, with a search for the band edges over many further k-points): 3.1 min on 16 vCPUs (AMD EPYC).", "Together these used 65 vCPU-minutes.", "Of these, the runs added for a study of the band edges with spin–orbit coupling (methods run: r²SCAN+SOC) used 50 vCPU-minutes.", "A calculation may also rest on runs that weren't added for it."]}}